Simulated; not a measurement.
{"material": "ScB₂ on Ge(001)", "family": "metallic compounds on silicon and germanium", "design": {"semiconductor": "Ge", "face": "(001)", "contact": "ScB2"}, "name": "ScB₂ on Ge(001)", "semiconductor": "Ge", "semiconductor_face": "(001)", "contact": "ScB2", "contact_structure": "relaxed from COD 1510831", "contact_space_group": "P6/mmm", "spin": "none, so any magnetic order is left out", "terminating_element": null, "segregated_element": null, "method": "Periodic cells of alternating semiconductor and contact, each with two interfaces and its own orientation of the contact, which takes the strain. The learned potential PET-MAD chose each cell's endings and arrangement. Our DFT code then relaxed all but the semiconductor's middle in r²SCAN (PAW, 480 eV). A barrier joins r²SCAN's Fermi level to the bulk's HSE06 band edges through the electrostatic potential in that middle, with spin–orbit coupling in the valence edge. It and the interface energy are means of the cell's two interfaces. The interface energy is against the bulk semiconductor and the strained contact, whose strain energy is the learned potential's, at the chemical potentials given, which are in the middle of any range that is left free, and against the pure element for any added atoms. That with no reservoir has each cell at the potentials that favour it least, of those that the two crystals allow. A relaxation has settled once its forces are under 0.12 eV/Å and the next step promises under 0.03 eV, or once they are under 0.35 eV/Å and two steps have gained under 0.03 eV.", "check_against_measurements": {"summary": "This method failed its comparison with measurements on such contacts. Against published barriers of 12 compound contacts on Si and Ge, half of them sputtered nitrides and most with one reading, it was 0.30 eV off (root mean square). The difference between two contacts was 0.36 eV off, which is worse than the 0.26 eV of predicting none, and had the right sign in only 7 of 18 pairs that differ by 0.2 eV or more. Three of the nitrides, including the worst miss, had an amorphous layer at the interface, which the calculation lacks, but it fails without them too. SiGe and interface energies are unchecked. So these values are this method's, and aren't known to be a real contact's.", "properties": {}}, "known_limit": "In the comparison with measurements, six of the seven contacts on Ge whose electron barriers were calculated under 0.35 eV measure 0.49 to 0.60 eV. So a low calculated electron barrier on Ge, or a high one for holes, is probably not a real contact's.", "notes": ["every interface is clean and at 0 K; the search lets the outer 3 to 4 Å of each crystal mix, which for a reactive metal can take up most or all of the contact, as that may be only 11 Å thick", "the search is short and can miss the lowest arrangement, and the barriers have no image lowering or band bending", "the k-mesh is shifted to leave out the zone's centre, so states at a band's very edge aren't sampled; a negative barrier means that the Fermi level lies in the band, and its size is rough", "VASP supplied the band edges' small steps from the k-mesh to the true extrema, and the spin–orbit shift"], "caution": "Some of these results are doubtful; see the notes after them.", "electron_barrier_eV": 0.52, "hole_barrier_eV": 0.14, "hse06_band_gap_eV": 0.65, "interface_energy_J_per_m2": 1.58, "interface_energy_with_no_reservoir_J_per_m2": 2.58, "values_are": "means over the cells", "cells_without_a_result": 0, "barrier_standard_error_eV": 0.18, "barrier_standard_error_is": "from the difference between a cell's two interfaces", "chemical_potentials_against_the_elements_eV": {"Ge": 0.0, "Sc": -1.37, "B": -0.69}, "cells": [{"contact_face": "(0001)", "contact_strains_percent": [4.3, 0.3], "area_angstrom2": 80.5, "formula": "B72Ge74Sc46", "electron_barrier_eV": 0.49, "hole_barrier_eV": 0.16, "interface_energy_J_per_m2": 1.31, "rough_electron_barriers_at_the_semiconductors_upper_and_lower_faces_from_the_field_in_its_middle_eV": [0.86, 0.12], "depth_of_the_deepest_atom_whose_bonding_differs_from_the_bulks_angstrom": 4.2, "k_mesh": [6, 2, 1], "largest_force_eV_per_angstrom": 0.102, "relaxation_settled": true, "thickest_mixed_layer_angstrom": 1.0, "contact_atoms": 118, "contact_atoms_over_3.6_angstrom_from_the_semiconductors": 99, "structure_from_the_learned_potential": {"lattice_angstrom": [[4.013, 4.013, 0.0], [-12.04, 8.027, 0.0], [2.988, 0.264, 37.385]], "species": ["B", "B", "B", "B", "B", "B", "B", "B", "B", "B", "B", "B", "B", "B", "B", "B", "B", "B", "Sc", "Sc", "Sc", "Sc", "Sc", "Sc", "Sc", "Sc", "Sc", "Ge", "Ge", "Ge", "Ge", "Ge", "Sc", "Ge", "Ge", "Ge", "Ge", "Ge", "Ge", "Ge", "Ge", "Ge", "Ge", "Ge", "Ge", "Ge", "Ge", "Ge", "Ge", "Ge", "Ge", "Ge", "Ge", "Ge", "Ge", "Ge", "Ge", "Ge", "Ge", "Ge", "Ge", "Ge", "Ge", "Ge", "Ge", "Ge", "Ge", "Ge", "Ge", "Ge", "Ge", "Ge", "Ge", "Ge", "Ge", "Ge", "Ge", "Ge", "Ge", "Ge", "Ge", "Ge", "Ge", "Ge", "Ge", "Ge", "Ge", "Ge", "Ge", "Ge", "Ge", "Ge", "Ge", "Ge", "Ge", "Ge", "Ge", "Ge", "Ge", "Ge", "Ge", "Ge", "Sc", "Sc", "Sc", "Sc", "Sc", "Sc", "Sc", "Sc", "Sc", "B", "B", "B", "B", "B", "B", "B", "B", "B", "B", "B", "B", "B", "B", "B", "B", "B", "B", "Sc", "Sc", "Sc", "Sc", "Sc", "Sc", "Sc", "Sc", "Sc", "B", "B", "B", "B", "B", "B", "B", "B", "B", "B", "B", "B", "B", "B", "B", "B", "B", "B", "Sc", "Sc", "Sc", "Sc", "Sc", "Sc", "Sc", "Sc", "Sc", "B", "B", "B", "B", "B", "B", "B", "B", "B", "B", "B", "B", "B", "B", "B", "B", "B", "B", "Sc", "Sc", "Sc", "Sc", "Sc", "Sc", "Sc", "Sc", "Sc"], "cartesian_positions_angstrom": [[-1.571, 2.248, -13.879], [-2.418, 5.796, -13.876], [-9.984, 9.398, -13.873], [-6.045, 6.673, -13.87], [-5.582, 4.904, -13.856], [1.595, 3.14, -13.858], [-5.13, 9.813, -13.85], [-2.885, 7.593, -13.852], [2.91, 4.465, -13.854], [-6.886, 10.272, -13.849], [-3.765, 4.441, -13.848], [-0.222, 3.604, -13.851], [-0.675, 5.346, -13.85], [-3.312, 2.698, -13.849], [-11.356, 8.015, -13.84], [-4.672, 8.056, -13.84], [-8.234, 8.936, -13.819], [-7.796, 7.134, -13.818], [0.241, 1.815, -12.285], [-4.231, 6.236, -12.281], [-1.101, 7.128, -12.166], [1.127, 4.934, -12.167], [-6.437, 8.438, -12.138], [-9.594, 7.641, -12.134], [-7.384, 5.361, -12.109], [-8.644, 10.717, -12.111], [-1.993, 4.025, -12.014], [-2.722, 6.12, -10.079], [-1.262, 1.92, -10.084], [-6.008, 10.04, -10.033], [1.609, 1.849, -9.976], [-5.592, 6.175, -9.971], [0.014, 6.024, -9.055], [-1.994, 4.018, -8.707], [2.081, 3.909, -8.69], [-6.074, 4.128, -8.676], [-6.014, 8.099, -8.538], [-10.02, 7.96, -8.531], [-4.024, 4.031, -7.127], [0.03, 3.997, -7.13], [-8.029, 11.953, -7.127], [-4.0, 8.121, -7.125], [-8.017, 8.029, -7.114], [-0.004, 1.959, -5.72], [-8.02, 6.055, -5.663], [-8.031, 10.004, -5.665], [0.002, 6.02, -5.68], [-4.008, 6.071, -5.72], [-6.02, 10.033, -4.257], [-2.007, 6.02, -4.257], [-6.02, 6.02, -4.257], [2.007, 2.007, -4.257], [-2.007, 2.007, -4.257], [-10.033, 8.027, -2.838], [-2.007, 8.027, -2.838], [-6.02, 8.027, -2.838], [2.007, 4.013, -2.838], [-2.007, 4.013, -2.838], [-4.013, 8.027, -1.419], [0.0, 4.013, -1.419], [-4.013, 4.013, -1.419], [-8.027, 8.027, -1.419], [4.013, 4.013, -1.419], [-8.027, 6.02, 0.0], [0.0, 6.02, 0.0], [-4.013, 6.02, 0.0], [-8.027, 10.033, 0.0], [0.0, 2.007, 0.0], [-2.007, 6.02, 1.419], [2.007, 2.007, 1.419], [-2.007, 2.007, 1.419], [-6.02, 6.02, 1.419], [-6.02, 10.033, 1.419], [-2.007, 8.027, 2.838], [2.007, 4.013, 2.838], [-2.007, 4.013, 2.838], [-6.02, 8.027, 2.838], [-10.033, 8.027, 2.838], [0.0, 4.013, 4.257], [-8.027, 8.027, 4.257], [4.013, 4.013, 4.257], [-4.013, 4.013, 4.257], [-4.013, 8.027, 4.257], [0.082, 6.013, 5.729], [-8.062, 10.033, 5.637], [-0.036, 2.002, 5.69], [-4.065, 6.002, 5.66], [-7.998, 6.066, 5.764], [-2.033, 6.156, 7.021], [-10.025, 10.082, 7.071], [-6.11, 10.352, 7.048], [-5.95, 6.075, 7.273], [-1.941, 1.903, 7.364], [-2.089, 8.053, 8.654], [2.068, 3.831, 8.726], [-10.282, 8.26, 8.674], [-4.678, 7.266, 9.084], [-3.692, 3.029, 9.134], [-0.434, 3.089, 9.103], [-7.946, 7.389, 9.171], [-2.121, 4.992, 9.15], [-6.213, 9.245, 9.161], [-8.769, 10.026, 11.094], [0.064, 1.126, 11.119], [-3.522, 8.807, 11.154], [-4.324, 5.537, 11.214], [0.935, 4.33, 11.218], [-9.693, 6.996, 11.275], [-1.261, 6.553, 11.309], [-2.125, 3.403, 11.348], [-6.528, 7.827, 11.372], [1.434, 2.486, 12.859], [-7.509, 11.402, 12.865], [-10.146, 8.776, 12.877], [2.781, 3.827, 12.872], [-3.045, 6.958, 12.935], [-1.68, 1.578, 12.91], [-6.144, 6.031, 12.943], [-5.703, 4.303, 12.941], [-8.379, 8.314, 12.946], [-7.044, 9.648, 12.94], [-5.227, 9.191, 12.952], [-0.32, 2.937, 12.941], [-0.789, 4.729, 12.957], [-3.926, 3.837, 12.979], [-4.76, 7.409, 12.968], [-2.58, 5.19, 12.978], [-7.921, 6.505, 12.976], [0.541, 6.063, 12.982], [0.105, 1.157, 14.689], [-8.822, 10.088, 14.694], [-2.125, 3.387, 14.729], [1.0, 4.274, 14.71], [-4.36, 5.625, 14.736], [-1.239, 6.514, 14.737], [-6.587, 7.856, 14.725], [-3.464, 8.744, 14.733], [-9.714, 6.968, 14.71], [-7.483, 11.414, 16.458], [-8.376, 8.294, 16.466], [-1.682, 1.597, 16.464], [1.437, 2.491, 16.459], [-3.914, 3.83, 16.48], [-0.791, 4.72, 16.474], [-6.146, 6.063, 16.479], [-3.024, 6.953, 16.483], [-5.255, 9.187, 16.474], [-10.148, 8.751, 16.459], [-7.028, 9.644, 16.466], [-0.334, 2.946, 16.466], [2.786, 3.842, 16.46], [-2.567, 5.179, 16.481], [0.556, 6.068, 16.474], [-4.798, 7.412, 16.481], [-5.689, 4.289, 16.483], [-7.921, 6.522, 16.474], [0.104, 1.164, 18.231], [-8.816, 10.084, 18.231], [-2.126, 3.391, 18.237], [0.996, 4.283, 18.233], [-4.358, 5.624, 18.244], [-1.235, 6.513, 18.242], [-6.589, 7.856, 18.239], [-3.467, 8.747, 18.242], [-9.709, 6.964, 18.235], [-7.481, 11.415, 19.996], [-8.373, 8.294, 20.0], [-1.684, 1.602, 19.995], [1.438, 2.495, 19.994], [-3.916, 3.83, 20.001], [-0.794, 4.722, 19.999], [-6.147, 6.064, 20.002], [-3.025, 6.954, 20.003], [-5.253, 9.185, 20.003], [-10.146, 8.752, 19.995], [-7.025, 9.643, 19.999], [-0.337, 2.951, 19.995], [2.786, 3.845, 19.995], [-2.568, 5.18, 20.001], [0.554, 6.072, 19.998], [-4.798, 7.413, 20.004], [-5.691, 4.289, 20.004], [-7.917, 6.521, 20.0], [0.102, 1.169, 21.753], [-8.813, 10.088, 21.752], [-2.127, 3.392, 21.755], [0.994, 4.287, 21.752], [-4.365, 5.624, 21.756], [-1.239, 6.513, 21.755], [-6.584, 7.856, 21.763], [-3.469, 8.747, 21.763], [-9.702, 6.966, 21.754]]}, "structure_relaxed_in_r2scan": {"lattice_angstrom": [[4.013, 4.013, 0.0], [-12.04, 8.027, 0.0], [2.994, 0.26, 37.304]], "species": ["B", "B", "B", "B", "B", "B", "B", "B", "B", "B", "B", "B", "B", "B", "B", "B", "B", "B", "Sc", "Sc", "Sc", "Sc", "Sc", "Sc", "Sc", "Sc", "Sc", "Ge", "Ge", "Ge", "Ge", "Ge", "Sc", "Ge", "Ge", "Ge", "Ge", "Ge", "Ge", "Ge", "Ge", "Ge", "Ge", "Ge", "Ge", "Ge", "Ge", "Ge", "Ge", "Ge", "Ge", "Ge", "Ge", "Ge", "Ge", "Ge", "Ge", "Ge", "Ge", "Ge", "Ge", "Ge", "Ge", "Ge", "Ge", "Ge", "Ge", "Ge", "Ge", "Ge", "Ge", "Ge", "Ge", "Ge", "Ge", "Ge", "Ge", "Ge", "Ge", "Ge", "Ge", "Ge", "Ge", "Ge", "Ge", "Ge", "Ge", "Ge", "Ge", "Ge", "Ge", "Ge", "Ge", "Ge", "Ge", "Ge", "Ge", "Ge", "Ge", "Ge", "Ge", "Ge", "Sc", "Sc", "Sc", "Sc", "Sc", "Sc", "Sc", "Sc", "Sc", "B", "B", "B", "B", "B", "B", "B", "B", "B", "B", "B", "B", "B", "B", "B", "B", "B", "B", "Sc", "Sc", "Sc", "Sc", "Sc", "Sc", "Sc", "Sc", "Sc", "B", "B", "B", "B", "B", "B", "B", "B", "B", "B", "B", "B", "B", "B", "B", "B", "B", "B", "Sc", "Sc", "Sc", "Sc", "Sc", "Sc", "Sc", "Sc", "Sc", "B", "B", "B", "B", "B", "B", "B", "B", "B", "B", "B", "B", "B", "B", "B", "B", "B", "B", "Sc", "Sc", "Sc", "Sc", "Sc", "Sc", "Sc", "Sc", "Sc"], "cartesian_positions_angstrom": [[-1.58, 2.236, -13.842], [-2.419, 5.808, -13.839], [-9.988, 9.391, -13.847], [-6.052, 6.68, -13.845], [-5.574, 4.905, -13.814], [1.574, 3.138, -13.811], [-5.136, 9.814, -13.824], [-2.89, 7.586, -13.822], [2.904, 4.47, -13.823], [-6.891, 10.27, -13.821], [-3.788, 4.44, -13.802], [-0.213, 3.603, -13.803], [-0.673, 5.351, -13.798], [-3.327, 2.693, -13.796], [-11.368, 8.009, -13.811], [-4.672, 8.062, -13.813], [-8.245, 8.927, -13.8], [-7.796, 7.144, -13.798], [0.238, 1.793, -12.297], [-4.238, 6.25, -12.297], [-1.119, 7.136, -12.109], [1.131, 4.922, -12.112], [-6.455, 8.456, -12.15], [-9.587, 7.615, -12.15], [-7.388, 5.357, -12.114], [-8.65, 10.713, -12.114], [-2.001, 4.022, -12.028], [-2.835, 6.127, -10.057], [-1.163, 1.912, -10.056], [-6.012, 10.038, -10.01], [1.549, 1.892, -9.944], [-5.544, 6.135, -9.942], [0.005, 6.021, -9.034], [-2.001, 4.015, -8.773], [2.044, 3.949, -8.652], [-6.048, 4.084, -8.644], [-6.011, 8.094, -8.526], [-10.033, 7.964, -8.521], [-3.986, 4.034, -7.101], [-0.017, 3.994, -7.103], [-8.041, 11.963, -7.122], [-3.994, 8.106, -7.122], [-8.022, 8.029, -7.11], [-0.008, 1.952, -5.708], [-8.02, 6.049, -5.663], [-8.032, 10.008, -5.663], [0.001, 6.02, -5.67], [-4.004, 6.076, -5.708], [-6.02, 10.033, -4.257], [-2.007, 6.02, -4.257], [-6.02, 6.02, -4.257], [2.007, 2.007, -4.257], [-2.007, 2.007, -4.257], [-10.033, 8.027, -2.838], [-2.007, 8.027, -2.838], [-6.02, 8.027, -2.838], [2.007, 4.013, -2.838], [-2.007, 4.013, -2.838], [-4.013, 8.027, -1.419], [0.0, 4.013, -1.419], [-4.013, 4.013, -1.419], [-8.027, 8.027, -1.419], [4.013, 4.013, -1.419], [-8.027, 6.02, 0.0], [0.0, 6.02, 0.0], [-4.013, 6.02, 0.0], [-8.027, 10.033, 0.0], [0.0, 2.007, 0.0], [-2.007, 6.02, 1.419], [2.007, 2.007, 1.419], [-2.007, 2.007, 1.419], [-6.02, 6.02, 1.419], [-6.02, 10.033, 1.419], [-2.007, 8.027, 2.838], [2.007, 4.013, 2.838], [-2.007, 4.013, 2.838], [-6.02, 8.027, 2.838], [-10.033, 8.027, 2.838], [0.0, 4.013, 4.257], [-8.027, 8.027, 4.257], [4.013, 4.013, 4.257], [-4.013, 4.013, 4.257], [-4.013, 8.027, 4.257], [0.088, 6.03, 5.719], [-8.062, 10.032, 5.642], [-0.009, 1.994, 5.683], [-4.039, 5.993, 5.647], [-7.998, 6.072, 5.756], [-2.018, 6.153, 7.031], [-10.017, 10.103, 7.102], [-6.11, 10.352, 7.048], [-5.926, 6.063, 7.243], [-1.924, 1.921, 7.306], [-2.119, 8.068, 8.655], [2.0, 3.905, 8.727], [-10.281, 8.246, 8.672], [-4.648, 7.25, 9.068], [-3.698, 3.032, 9.175], [-0.428, 3.028, 9.099], [-7.953, 7.363, 9.225], [-2.031, 4.994, 9.174], [-6.13, 9.256, 9.174], [-8.774, 10.016, 11.123], [0.073, 1.136, 11.173], [-3.51, 8.788, 11.181], [-4.322, 5.536, 11.242], [0.934, 4.334, 11.232], [-9.693, 6.982, 11.322], [-1.254, 6.549, 11.349], [-2.135, 3.407, 11.397], [-6.532, 7.834, 11.396], [1.44, 2.497, 12.865], [-7.514, 11.4, 12.886], [-10.146, 8.771, 12.89], [2.774, 3.823, 12.901], [-3.038, 6.963, 12.96], [-1.693, 1.576, 12.92], [-6.149, 6.042, 12.95], [-5.702, 4.292, 12.973], [-8.376, 8.299, 12.965], [-7.033, 9.644, 12.951], [-5.244, 9.186, 12.975], [-0.318, 2.95, 12.948], [-0.795, 4.722, 12.982], [-3.937, 3.828, 13.01], [-4.773, 7.41, 12.985], [-2.57, 5.198, 12.992], [-7.912, 6.516, 12.989], [0.55, 6.068, 12.986], [0.103, 1.154, 14.693], [-8.821, 10.082, 14.696], [-2.124, 3.381, 14.739], [0.999, 4.277, 14.71], [-4.362, 5.62, 14.741], [-1.235, 6.51, 14.743], [-6.589, 7.852, 14.736], [-3.466, 8.747, 14.73], [-9.711, 6.964, 14.716], [-7.495, 11.406, 16.451], [-8.386, 8.285, 16.465], [-1.691, 1.589, 16.466], [1.427, 2.482, 16.453], [-3.924, 3.821, 16.481], [-0.799, 4.712, 16.476], [-6.155, 6.052, 16.474], [-3.034, 6.945, 16.478], [-5.262, 9.18, 16.476], [-10.144, 8.759, 16.455], [-7.022, 9.652, 16.46], [-0.327, 2.954, 16.463], [2.793, 3.848, 16.46], [-2.56, 5.186, 16.477], [0.562, 6.075, 16.471], [-4.791, 7.417, 16.479], [-5.684, 4.297, 16.482], [-7.916, 6.527, 16.475], [0.101, 1.16, 18.215], [-8.818, 10.079, 18.215], [-2.122, 3.386, 18.223], [0.997, 4.28, 18.218], [-4.359, 5.619, 18.227], [-1.236, 6.51, 18.226], [-6.588, 7.853, 18.221], [-3.468, 8.743, 18.224], [-9.708, 6.961, 18.218], [-7.49, 11.406, 19.969], [-8.384, 8.284, 19.973], [-1.693, 1.593, 19.976], [1.428, 2.486, 19.965], [-3.923, 3.823, 19.97], [-0.8, 4.714, 19.978], [-6.154, 6.055, 19.97], [-3.033, 6.942, 19.971], [-5.261, 9.178, 19.975], [-10.142, 8.755, 19.966], [-7.02, 9.651, 19.964], [-0.33, 2.955, 19.975], [2.791, 3.85, 19.974], [-2.564, 5.184, 19.97], [0.561, 6.074, 19.971], [-4.793, 7.416, 19.978], [-5.683, 4.294, 19.976], [-7.912, 6.525, 19.97], [0.099, 1.161, 21.716], [-8.816, 10.081, 21.706], [-2.123, 3.388, 21.715], [0.995, 4.282, 21.717], [-4.363, 5.614, 21.715], [-1.235, 6.508, 21.708], [-6.586, 7.856, 21.71], [-3.468, 8.737, 21.714], [-9.702, 6.964, 21.711]]}}, {"contact_face": "(11-20)", "contact_strains_percent": [1.8, -1.1], "area_angstrom2": 96.6, "formula": "B85Ge101Sc48", "electron_barrier_eV": 0.54, "hole_barrier_eV": 0.11, "interface_energy_J_per_m2": 1.85, "k_mesh": [4, 4, 1], "largest_force_eV_per_angstrom": 0.106, "relaxation_settled": true, "thickest_mixed_layer_angstrom": 1.3, "contact_atoms": 133, "contact_atoms_over_3.6_angstrom_from_the_semiconductors": 87, "structure_from_the_learned_potential": {"lattice_angstrom": [[4.013, 8.027, 0.0], [-8.027, 8.027, 0.0], [-0.284, -0.192, 38.461]], "species": ["Sc", "B", "B", "Sc", "B", "B", "B", "Sc", "Sc", "Sc", "B", "B", "B", "B", "B", "B", "B", "B", "Sc", "B", "B", "Sc", "B", "Sc", "B", "B", "Sc", "B", "B", "Sc", "B", "B", "B", "B", "B", "Sc", "Sc", "Sc", "Sc", "Sc", "Ge", "Ge", "Ge", "Ge", "Sc", "Ge", "Ge", "Ge", "Ge", "Ge", "Ge", "Ge", "Ge", "Ge", "Ge", "Ge", "Ge", "Ge", "Ge", "Ge", "Ge", "Ge", "Ge", "Ge", "Ge", "Ge", "Ge", "Ge", "Ge", "Ge", "Ge", "Ge", "Ge", "Ge", "Ge", "Ge", "Ge", "Ge", "Ge", "Ge", "Ge", "Ge", "Ge", "Ge", "Ge", "Ge", "Ge", "Ge", "Ge", "Ge", "Ge", "Ge", "Ge", "Ge", "Ge", "Ge", "Ge", "Ge", "Ge", "Ge", "Ge", "Ge", "Ge", "Ge", "Ge", "Ge", "Ge", "Ge", "Ge", "Ge", "Ge", "Ge", "Ge", "Ge", "Ge", "Ge", "Ge", "Ge", "Ge", "Ge", "Ge", "Ge", "Ge", "Ge", "Ge", "Ge", "Ge", "Ge", "Ge", "Ge", "Ge", "Ge", "Ge", "Ge", "Ge", "Ge", "Ge", "Ge", "Ge", "Sc", "Sc", "Ge", "Ge", "Ge", "Sc", "Sc", "Sc", "Sc", "Sc", "B", "B", "B", "B", "B", "B", "B", "B", "B", "B", "B", "B", "B", "B", "B", "B", "Sc", "B", "B", "Sc", "B", "B", "Sc", "Sc", "Sc", "B", "B", "Sc", "Sc", "Sc", "Sc", "Sc", "B", "B", "B", "B", "B", "B", "B", "B", "Sc", "Sc", "Sc", "Sc", "Sc", "B", "B", "B", "B", "B", "B", "B", "B", "B", "B", "Sc", "Sc", "Sc", "Sc", "Sc", "B", "B", "B", "B", "B", "B", "B", "B", "B", "B", "Sc", "Sc", "Sc", "Sc", "Sc", "B", "B", "B", "B", "B", "B", "B", "B", "B", "B"], "cartesian_positions_angstrom": [[0.539, 7.436, -16.232], [-2.674, 9.819, -16.235], [-0.244, 5.02, -16.233], [-0.277, 1.003, -16.211], [-1.872, 8.234, -16.224], [0.541, 3.42, -16.224], [1.327, 9.837, -16.22], [-2.667, 5.823, -16.199], [-5.086, 10.625, -16.199], [-1.873, 12.237, -16.191], [2.945, 6.63, -16.205], [0.534, 11.437, -16.196], [-4.27, 13.029, -16.195], [-5.095, 6.615, -16.169], [-5.902, 8.207, -16.172], [-3.866, 12.182, -14.727], [1.743, 8.993, -14.741], [2.493, 7.479, -14.719], [-1.464, 3.425, -14.678], [-3.887, 4.224, -14.674], [-6.332, 9.057, -14.668], [1.782, 5.027, -14.668], [-0.614, 5.85, -14.656], [-0.69, 9.838, -14.664], [-1.422, 7.449, -14.644], [0.924, 2.584, -14.641], [-3.884, 8.225, -14.629], [-3.085, 10.647, -14.643], [-4.655, 5.773, -14.585], [-3.135, 14.605, -14.537], [-0.145, 5.013, -13.258], [0.503, 3.437, -13.234], [-1.931, 8.249, -13.18], [-2.729, 9.779, -13.175], [-4.879, 6.508, -13.061], [-2.489, 5.85, -13.049], [0.556, 7.449, -13.04], [-0.483, 1.026, -13.011], [-2.008, 12.182, -12.977], [-5.102, 10.749, -12.952], [-5.989, 8.196, -12.697], [0.784, 11.228, -12.533], [-4.08, 14.067, -11.759], [-0.967, 9.586, -11.796], [-3.67, 8.353, -11.354], [-4.386, 5.522, -11.214], [-0.106, 5.372, -11.181], [0.414, 2.932, -11.159], [-1.883, 2.011, -10.398], [2.069, 6.053, -10.09], [-5.504, 10.214, -10.017], [-2.168, 5.986, -9.935], [-2.333, 14.038, -9.87], [-2.394, 10.102, -9.754], [2.05, 8.122, -8.725], [-5.993, 8.149, -8.611], [-2.051, 3.877, -8.65], [-5.868, 12.127, -8.509], [-2.04, 8.019, -8.458], [-2.051, 12.094, -8.374], [-0.002, 0.068, -7.186], [0.077, 8.003, -7.184], [0.02, 4.011, -7.215], [-4.057, 7.992, -7.067], [-3.977, 3.959, -7.103], [-4.012, 12.084, -6.95], [0.001, 2.043, -5.713], [0.005, 5.999, -5.726], [-0.001, 9.983, -5.692], [-4.014, 5.975, -5.672], [-4.021, 10.014, -5.648], [-4.005, 14.141, -5.666], [-6.02, 6.02, -4.257], [-6.02, 10.033, -4.257], [2.007, 6.02, -4.257], [-2.007, 2.007, -4.257], [-2.007, 6.02, -4.257], [-2.007, 10.033, -4.257], [-6.02, 8.027, -2.838], [-6.02, 12.04, -2.838], [2.007, 8.027, -2.838], [-2.007, 4.013, -2.838], [-2.007, 8.027, -2.838], [-2.007, 12.04, -2.838], [-4.013, 4.013, -1.419], [-4.013, 8.027, -1.419], [-4.013, 12.04, -1.419], [-8.027, 8.027, -1.419], [0.0, 4.013, -1.419], [0.0, 8.027, -1.419], [-4.013, 6.02, 0.0], [-4.013, 10.033, 0.0], [-4.013, 14.047, 0.0], [0.0, 2.007, 0.0], [0.0, 6.02, 0.0], [0.0, 10.033, 0.0], [-2.007, 2.007, 1.419], [-2.007, 6.02, 1.419], [-2.007, 10.033, 1.419], [-6.02, 6.02, 1.419], [-6.02, 10.033, 1.419], [2.007, 6.02, 1.419], [-2.007, 4.013, 2.838], [-2.007, 8.027, 2.838], [-2.007, 12.04, 2.838], [-6.02, 8.027, 2.838], [-6.02, 12.04, 2.838], [2.007, 8.027, 2.838], [-8.027, 8.027, 4.257], [0.0, 4.013, 4.257], [0.0, 8.027, 4.257], [-4.013, 4.013, 4.257], [-4.013, 8.027, 4.257], [-4.013, 12.04, 4.257], [0.001, 2.012, 5.723], [0.054, 6.012, 5.662], [-0.011, 10.039, 5.707], [-4.037, 6.007, 5.686], [-3.989, 10.043, 5.71], [-4.063, 14.045, 5.635], [-1.961, 5.977, 7.034], [-2.103, 13.99, 7.05], [-5.984, 10.073, 7.158], [-2.03, 2.066, 7.162], [2.031, 5.97, 7.138], [-2.003, 10.087, 7.194], [-6.032, 7.969, 8.442], [-1.957, 7.971, 8.452], [2.008, 8.022, 8.526], [-1.957, 4.118, 8.638], [-2.064, 12.105, 8.668], [-6.099, 12.02, 8.689], [-3.99, 7.232, 9.611], [0.049, 0.15, 9.958], [-0.033, 7.862, 10.008], [-4.081, 4.728, 10.001], [-3.99, 11.958, 10.285], [0.684, 2.369, 10.862], [-1.044, 5.703, 10.877], [-1.95, 3.162, 11.201], [1.539, 4.884, 11.21], [-3.581, 14.28, 11.609], [-0.892, 9.667, 11.715], [-4.188, 8.144, 11.829], [-2.136, 12.046, 12.646], [-3.059, 5.644, 12.733], [-5.302, 10.449, 12.759], [-0.558, 0.736, 12.797], [0.253, 7.286, 12.82], [-0.542, 4.798, 12.84], [0.201, 3.215, 12.855], [2.638, 6.362, 12.919], [1.049, 9.678, 12.952], [-5.368, 6.531, 12.995], [-2.937, 9.582, 13.0], [0.282, 11.18, 12.999], [-2.167, 8.077, 13.008], [-4.671, 12.862, 13.019], [-6.061, 8.048, 13.041], [-0.966, 5.621, 14.382], [0.647, 2.416, 14.388], [-4.977, 5.602, 14.392], [-0.188, 12.047, 14.398], [-3.363, 10.469, 14.403], [-4.136, 12.043, 14.402], [-1.768, 3.219, 14.4], [-6.572, 8.886, 14.413], [-1.742, 7.193, 14.412], [1.434, 4.816, 14.407], [2.275, 7.235, 14.416], [1.454, 8.817, 14.427], [-3.353, 14.464, 14.419], [-0.952, 9.633, 14.488], [-4.136, 8.037, 14.552], [-0.559, 4.817, 15.973], [0.244, 3.216, 15.976], [-2.966, 5.617, 15.972], [-2.16, 12.054, 15.974], [-0.548, 0.814, 15.973], [0.255, 7.221, 15.977], [-5.368, 10.455, 15.981], [-4.558, 12.854, 15.997], [2.667, 6.424, 15.994], [0.246, 11.242, 16.003], [1.057, 9.637, 16.003], [-5.376, 6.424, 16.01], [-6.172, 8.039, 16.013], [-2.949, 9.65, 16.018], [-2.15, 8.025, 16.021], [-3.362, 14.457, 17.56], [-1.758, 3.22, 17.548], [-4.166, 8.034, 17.572], [1.456, 4.824, 17.545], [-0.95, 9.64, 17.566], [-4.157, 12.046, 17.556], [1.462, 8.835, 17.554], [-4.969, 5.62, 17.564], [0.653, 2.415, 17.547], [-1.752, 7.224, 17.561], [-3.359, 10.446, 17.564], [2.261, 7.232, 17.552], [-0.153, 12.05, 17.56], [-6.576, 8.839, 17.563], [-0.956, 5.622, 17.546], [-0.552, 0.812, 19.116], [-2.962, 5.627, 19.123], [-5.369, 10.442, 19.12], [0.254, 7.232, 19.11], [-2.157, 12.049, 19.126], [2.666, 6.427, 19.118], [0.254, 11.246, 19.122], [-6.172, 8.031, 19.131], [-0.549, 4.821, 19.111], [-2.958, 9.636, 19.124], [-4.563, 12.85, 19.12], [1.057, 9.642, 19.118], [-5.372, 6.427, 19.135], [0.252, 3.218, 19.115], [-2.159, 8.03, 19.124], [-1.754, 3.225, 20.677], [-4.171, 8.029, 20.696], [1.461, 4.824, 20.675], [-0.954, 9.644, 20.676], [-3.361, 14.454, 20.701], [1.458, 8.838, 20.67], [-4.969, 5.623, 20.706], [0.655, 2.412, 20.68], [-1.753, 7.23, 20.679], [-4.155, 12.041, 20.677], [2.262, 7.234, 20.673], [-0.152, 12.052, 20.691], [-6.578, 8.83, 20.695], [-0.949, 5.628, 20.674], [-3.364, 10.437, 20.685]]}, "structure_relaxed_in_r2scan": {"lattice_angstrom": [[4.013, 8.027, 0.0], [-8.027, 8.027, 0.0], [-0.274, -0.202, 38.459]], "species": ["Sc", "B", "B", "Sc", "B", "B", "B", "Sc", "Sc", "Sc", "B", "B", "B", "B", "B", "B", "B", "B", "Sc", "B", "B", "Sc", "B", "Sc", "B", "B", "Sc", "B", "B", "Sc", "B", "B", "B", "B", "B", "Sc", "Sc", "Sc", "Sc", "Sc", "Ge", "Ge", "Ge", "Ge", "Sc", "Ge", "Ge", "Ge", "Ge", "Ge", "Ge", "Ge", "Ge", "Ge", "Ge", "Ge", "Ge", "Ge", "Ge", "Ge", "Ge", "Ge", "Ge", "Ge", "Ge", "Ge", "Ge", "Ge", "Ge", "Ge", "Ge", "Ge", "Ge", "Ge", "Ge", "Ge", "Ge", "Ge", "Ge", "Ge", "Ge", "Ge", "Ge", "Ge", "Ge", "Ge", "Ge", "Ge", "Ge", "Ge", "Ge", "Ge", "Ge", "Ge", "Ge", "Ge", "Ge", "Ge", "Ge", "Ge", "Ge", "Ge", "Ge", "Ge", "Ge", "Ge", "Ge", "Ge", "Ge", "Ge", "Ge", "Ge", "Ge", "Ge", "Ge", "Ge", "Ge", "Ge", "Ge", "Ge", "Ge", "Ge", "Ge", "Ge", "Ge", "Ge", "Ge", "Ge", "Ge", "Ge", "Ge", "Ge", "Ge", "Ge", "Ge", "Ge", "Ge", "Ge", "Ge", "Sc", "Sc", "Ge", "Ge", "Ge", "Sc", "Sc", "Sc", "Sc", "Sc", "B", "B", "B", "B", "B", "B", "B", "B", "B", "B", "B", "B", "B", "B", "B", "B", "Sc", "B", "B", "Sc", "B", "B", "Sc", "Sc", "Sc", "B", "B", "Sc", "Sc", "Sc", "Sc", "Sc", "B", "B", "B", "B", "B", "B", "B", "B", "Sc", "Sc", "Sc", "Sc", "Sc", "B", "B", "B", "B", "B", "B", "B", "B", "B", "B", "Sc", "Sc", "Sc", "Sc", "Sc", "B", "B", "B", "B", "B", "B", "B", "B", "B", "B", "Sc", "Sc", "Sc", "Sc", "Sc", "B", "B", "B", "B", "B", "B", "B", "B", "B", "B"], "cartesian_positions_angstrom": [[0.532, 7.436, -16.22], [-2.675, 9.814, -16.227], [-0.257, 5.027, -16.219], [-0.284, 0.996, -16.196], [-1.872, 8.231, -16.223], [0.533, 3.412, -16.214], [1.314, 9.845, -16.22], [-2.672, 5.818, -16.196], [-5.095, 10.63, -16.19], [-1.886, 12.24, -16.185], [2.931, 6.619, -16.208], [0.529, 11.437, -16.198], [-4.298, 13.032, -16.22], [-5.094, 6.614, -16.166], [-5.911, 8.203, -16.171], [-3.852, 12.177, -14.75], [1.732, 9.009, -14.746], [2.482, 7.478, -14.712], [-1.469, 3.429, -14.678], [-3.902, 4.215, -14.664], [-6.334, 9.055, -14.661], [1.79, 5.035, -14.647], [-0.629, 5.859, -14.662], [-0.697, 9.833, -14.64], [-1.431, 7.432, -14.656], [0.913, 2.584, -14.637], [-3.892, 8.213, -14.621], [-3.085, 10.637, -14.676], [-4.659, 5.782, -14.588], [-3.169, 14.582, -14.523], [-0.152, 5.02, -13.242], [0.489, 3.44, -13.224], [-1.934, 8.241, -13.169], [-2.757, 9.792, -13.194], [-4.88, 6.514, -13.044], [-2.49, 5.856, -13.019], [0.512, 7.452, -13.033], [-0.499, 1.033, -12.997], [-2.042, 12.184, -12.988], [-5.106, 10.744, -12.943], [-5.987, 8.21, -12.692], [0.767, 11.217, -12.564], [-4.074, 14.174, -11.738], [-1.011, 9.608, -11.795], [-3.649, 8.394, -11.359], [-4.384, 5.509, -11.192], [-0.085, 5.366, -11.14], [0.382, 2.942, -11.138], [-1.891, 2.003, -10.337], [2.083, 6.05, -10.054], [-5.531, 10.2, -10.02], [-2.165, 5.989, -9.928], [-2.326, 14.078, -9.858], [-2.38, 10.081, -9.72], [2.057, 8.107, -8.673], [-5.984, 8.166, -8.575], [-2.063, 3.889, -8.622], [-5.887, 12.102, -8.491], [-2.007, 8.018, -8.435], [-2.059, 12.104, -8.389], [0.006, 0.051, -7.155], [0.093, 7.996, -7.145], [0.01, 4.005, -7.199], [-4.037, 7.995, -7.064], [-3.994, 3.972, -7.093], [-4.015, 12.071, -6.951], [-0.001, 2.032, -5.705], [0.006, 5.991, -5.715], [-0.007, 9.993, -5.688], [-4.012, 5.987, -5.668], [-4.019, 10.009, -5.645], [-4.001, 14.121, -5.657], [-6.02, 6.02, -4.257], [-6.02, 10.033, -4.257], [2.007, 6.02, -4.257], [-2.007, 2.007, -4.257], [-2.007, 6.02, -4.257], [-2.007, 10.033, -4.257], [-6.02, 8.027, -2.838], [-6.02, 12.04, -2.838], [2.007, 8.027, -2.838], [-2.007, 4.013, -2.838], [-2.007, 8.027, -2.838], [-2.007, 12.04, -2.838], [-4.013, 4.013, -1.419], [-4.013, 8.027, -1.419], [-4.013, 12.04, -1.419], [-8.027, 8.027, -1.419], [0.0, 4.013, -1.419], [0.0, 8.027, -1.419], [-4.013, 6.02, 0.0], [-4.013, 10.033, 0.0], [-4.013, 14.047, 0.0], [0.0, 2.007, 0.0], [0.0, 6.02, 0.0], [0.0, 10.033, 0.0], [-2.007, 2.007, 1.419], [-2.007, 6.02, 1.419], [-2.007, 10.033, 1.419], [-6.02, 6.02, 1.419], [-6.02, 10.033, 1.419], [2.007, 6.02, 1.419], [-2.007, 4.013, 2.838], [-2.007, 8.027, 2.838], [-2.007, 12.04, 2.838], [-6.02, 8.027, 2.838], [-6.02, 12.04, 2.838], [2.007, 8.027, 2.838], [-8.027, 8.027, 4.257], [0.0, 4.013, 4.257], [0.0, 8.027, 4.257], [-4.013, 4.013, 4.257], [-4.013, 8.027, 4.257], [-4.013, 12.04, 4.257], [0.015, 2.02, 5.718], [0.038, 6.016, 5.652], [-0.007, 10.045, 5.697], [-4.044, 6.006, 5.687], [-3.983, 10.052, 5.7], [-4.05, 14.048, 5.628], [-1.974, 5.983, 7.028], [-2.102, 14.002, 7.065], [-5.966, 10.126, 7.142], [-2.022, 2.081, 7.134], [2.026, 6.007, 7.1], [-1.997, 10.101, 7.181], [-6.048, 8.02, 8.41], [-1.98, 7.985, 8.429], [1.988, 8.055, 8.514], [-1.96, 4.112, 8.607], [-2.029, 12.102, 8.698], [-6.136, 12.106, 8.641], [-4.022, 7.283, 9.569], [0.028, 0.181, 9.906], [-0.064, 7.858, 9.97], [-4.045, 4.811, 10.017], [-3.982, 12.037, 10.36], [0.745, 2.318, 10.912], [-1.087, 5.742, 10.934], [-1.929, 3.143, 11.182], [1.513, 4.864, 11.168], [-3.725, 14.314, 11.547], [-0.827, 9.689, 11.676], [-4.19, 8.121, 11.814], [-2.111, 12.039, 12.626], [-3.048, 5.632, 12.755], [-5.301, 10.428, 12.772], [-0.577, 0.724, 12.788], [0.263, 7.279, 12.817], [-0.556, 4.79, 12.842], [0.202, 3.196, 12.845], [2.607, 6.344, 12.914], [1.072, 9.66, 12.951], [-5.355, 6.519, 12.994], [-2.94, 9.557, 12.982], [0.307, 11.176, 13.002], [-2.176, 8.041, 13.008], [-4.685, 12.822, 13.015], [-6.062, 8.046, 13.016], [-0.94, 5.61, 14.391], [0.636, 2.403, 14.392], [-4.972, 5.591, 14.403], [-0.183, 12.036, 14.404], [-3.349, 10.454, 14.404], [-4.142, 12.017, 14.406], [-1.751, 3.206, 14.381], [-6.583, 8.868, 14.418], [-1.735, 7.183, 14.428], [1.426, 4.792, 14.377], [2.264, 7.219, 14.43], [1.467, 8.802, 14.437], [-3.353, 14.442, 14.369], [-0.945, 9.611, 14.451], [-4.135, 8.02, 14.532], [-0.559, 4.804, 15.969], [0.248, 3.209, 15.973], [-2.961, 5.608, 15.969], [-2.156, 12.038, 15.954], [-0.55, 0.799, 15.962], [0.255, 7.208, 15.969], [-5.364, 10.434, 15.976], [-4.553, 12.847, 15.982], [2.672, 6.413, 15.978], [0.241, 11.225, 15.989], [1.051, 9.623, 15.997], [-5.379, 6.418, 15.998], [-6.171, 8.022, 15.993], [-2.949, 9.626, 16.002], [-2.148, 8.017, 16.008], [-3.36, 14.442, 17.545], [-1.755, 3.209, 17.541], [-4.166, 8.02, 17.56], [1.456, 4.809, 17.536], [-0.951, 9.629, 17.555], [-4.154, 12.036, 17.543], [1.463, 8.829, 17.55], [-4.967, 5.61, 17.557], [0.658, 2.404, 17.544], [-1.754, 7.212, 17.557], [-3.36, 10.435, 17.553], [2.261, 7.22, 17.543], [-0.156, 12.041, 17.548], [-6.577, 8.831, 17.554], [-0.956, 5.615, 17.543], [-0.55, 0.799, 19.119], [-2.958, 5.614, 19.118], [-5.366, 10.431, 19.116], [0.258, 7.222, 19.113], [-2.157, 12.036, 19.124], [2.666, 6.417, 19.113], [0.258, 11.234, 19.123], [-6.174, 8.017, 19.124], [-0.55, 4.81, 19.11], [-2.958, 9.626, 19.117], [-4.563, 12.846, 19.112], [1.056, 9.634, 19.115], [-5.373, 6.418, 19.127], [0.255, 3.205, 19.113], [-2.159, 8.023, 19.12], [-1.746, 3.217, 20.687], [-4.168, 8.02, 20.702], [1.455, 4.811, 20.685], [-0.953, 9.635, 20.674], [-3.359, 14.447, 20.702], [1.457, 8.834, 20.677], [-4.971, 5.613, 20.705], [0.658, 2.401, 20.687], [-1.749, 7.216, 20.682], [-4.165, 12.038, 20.673], [2.262, 7.221, 20.675], [-0.146, 12.05, 20.694], [-6.58, 8.822, 20.698], [-0.946, 5.62, 20.679], [-3.359, 10.432, 20.682]]}}], "notes_on_the_results": {"notes": ["at electron barriers under 0.28 eV the Fermi level is inside r²SCAN's own conduction band, whose electrons may hold the barrier up", "at hole barriers under 0.02 eV the Fermi level is inside r²SCAN's own valence band, whose holes may hold the barrier up", "the search could add or remove atoms at the chemical potentials given, as if from a reservoir, and the interface energy includes what that gained; had the two crystals been their only source, with pure elements left over, the same cells would give 2.58 J/m², or less if those elements reacted in turn"]}, "run_times": ["structure search with the learned potential PET-MAD, 8 runs (158 to 261 atoms): 656 to 1,516 s each on 16 vCPUs (AMD EPYC).", "r²SCAN relaxation in our DFT code (192 atoms): 445 s on 16 vCPUs (Intel Xeon).", "r²SCAN single point in our DFT code (192 atoms): 848 s on 16 vCPUs (AMD EPYC).", "r²SCAN relaxation in our DFT code (234 atoms): 256 s on 60 vCPUs (Intel Xeon).", "r²SCAN single point in our DFT code (234 atoms): 214 s on 60 vCPUs (AMD EPYC)."]}